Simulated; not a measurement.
{"formula": "La2Pd8Sb", "space_group": "Amm2", "property": "optical response and colour of a metal", "method": {"name": "r²SCAN", "program": "dft", "known_error": "In our tests on 21 metals, its reflectance near 633 nm missed the measured one by 4 percentage points in the median, but by 19 to 28 in copper, TiN and AuAl₂, and in an earlier test by 38 in VN."}, "notes": ["The spectrum is that of independent particles, without local fields or spin–orbit coupling. The free electrons' damping isn't calculated, but taken as 0.1 eV. The transitions between bands are smeared by 0.1 eV, and their lifetimes, which would smooth peaks and dips, are left out.", "A reflectance is a flat surface's at normal incidence, and the colour is that of its mirror reflection in daylight. They and ε are means over polarisations. The film is free-standing and has that mean ε, and the sunlight is AM1.5G. The sphere is far smaller than the wavelength, and a value for a range is a mean over photon energy.", "r²SCAN misplaces the f levels of La, so the transitions from or to them are unreliable.", "The lowest plasmon is taken as the first energy at which ε₁ rises through zero with an ε₂ under 2, or under 5 if that zero is sharp."], "values": {"unscreened_plasma_energy_of_free_electrons_eV": 3.0, "least_unscreened_plasma_energy_over_polarisations_eV": 2.23, "polarisation_of_plasmon_and_onset": "along a", "lowest_plasmon_eV": null, "interband_onset_eV": null, "reflectance_percent": {"450 nm": 53, "550 nm": 56, "633 nm": 58, "650 nm": 58}, "permittivity_at_633_nm": {"ε1": -2.7, "ε2": 22}, "interband_ε2": {"0.5 eV": 54, "0.75 eV": 36, "1 eV": 35, "1.25 eV": 32, "1.5 eV": 30, "2 eV": 21, "3 eV": 12, "5 eV": 6.4}, "plasmonic_quality_−ε1/ε2_at_633_nm": 0.12, "colour_CIELAB": {"L*": 80, "a*": 0, "b*": 3, "C*": 3}, "sunlight_absorbed_by_an_opaque_piece_percent": 42, "daylight_through_a_10_nm_film_percent": 23, "width_of_hyperbolic_range_eV": 0.0, "absorption_of_a_small_sphere_in_water_um2_per_um3": {"400 to 700 nm": 17, "700 to 1350 nm": 4.6}, "mean_interband_ε2_from_800_to_2500_nm": 35}, "structure": {"cell": {"a": 4.406, "b": 18.058, "c": 5.478}, "sites": [["La", "4d", 0, 0.1318, 0], ["Pd", "2a", 0, 0, 0.4515], ["Pd", "2b", 0.5, 0, 0.1545], ["Pd", "4d", 0, 0.2048, 0.4907], ["Pd", "4e", 0.5, 0.12, 0.4616], ["Pd", "4e", 0.5, 0.2454, 0.7448], ["Sb", "2b", 0.5, 0, 0.7018]], "relaxed_in": "r²SCAN", "starting_structure": "a guess, made by putting other elements into a known structure and scaling its cell"}, "ground_state": {"method": "r²SCAN", "program": "dft", "energy_above_hull_meV_per_atom": 37, "magnetic_order": "none"}, "notes_on_the_results": {"notes": ["The free electrons' plasma energy is 3.00 eV (3.8 along a, 2.2 along b and 2.7 along c). The plasmon is given for light polarised along a, where the crystal conducts best. That polarisation's ε₁ first rises through zero at 0.98 eV, but with an ε₂ of 25 that is too damped to count as a plasmon. That polarisation has no plasmon up to 24 eV.", "For light polarised along a, the ε₂ of the transitions between bands is already over 1 at 0.3 eV, the lowest energy that is looked at, so no onset is given.", "At 633 nm, by axis, ε is −6.0 + 22i along a, −3.5 + 20i along b and 1.3 + 24i along c. Depending on the polarisation, it reflects 61% along a, 57% along b and 56% along c, a contrast of 5 points.", "The absorption of a small sphere of it in water has no strong, clear peak between 0.5 and 5 eV, but rises to 75 μm² per μm³ by 5 eV. The sphere's plasmon needs ε₁ near −3.5 and a small ε₂.", "From 0.3 eV, the lowest energy that is looked at, to 0.98 eV, ε₁ is negative for one polarisation and positive for another, and that is the widest of several such stretches. But to count as hyperbolic it has to be larger in size than ε₂ in both, and no such range is 0.05 eV wide. Within that stretch it comes nearest at 0.67 eV, where ε is −19 + 39i along a, 20 + 40i along b and −2.8 + 42i along c."]}, "run_times": {"this_property": ["r²SCAN single point with independent-particle optics (11 atoms, 270 k-points, 135-point k-mesh for the optics, 219 bands, k·p interpolation between the k-points): 6.0 min on 4 vCPUs (Intel Xeon)."]}}